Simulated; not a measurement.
{"formula": "Ir3Ga7", "space_group": "Im-3m", "property": "optical response and colour of a metal", "method": {"name": "r²SCAN", "program": "dft", "known_error": "In our tests on 21 metals, its reflectance near 633 nm missed the measured one by 4 percentage points in the median, but by 19 to 28 in copper, TiN and AuAl₂, and in an earlier test by 38 in VN."}, "notes": ["The spectrum is that of independent particles, without local fields or spin–orbit coupling. The free electrons' damping isn't calculated, but taken as 0.1 eV. The transitions between bands are smeared by 0.1 eV, and their lifetimes, which would smooth peaks and dips, are left out.", "A reflectance is a flat surface's at normal incidence, and the colour is that of its mirror reflection in daylight. They and ε are means over polarisations. The film is free-standing and has that mean ε, and the sunlight is AM1.5G. The sphere is far smaller than the wavelength, and a value for a range is a mean over photon energy. The dip is the lowest clear local minimum from 390 to 750 nm, and its place is only rough.", "The lowest plasmon is taken as the first energy at which ε₁ rises through zero with an ε₂ under 2, or under 5 if that zero is sharp. The strongest peak of energy loss can lie far higher. Over 8 eV ε₁ often grazes zero, so the plasmon can be many eV wide, and another zero could have counted. Its energy hasn't been tested against measurement."], "values": {"unscreened_plasma_energy_of_free_electrons_eV": 3.42, "lowest_plasmon_eV": 16.92, "interband_onset_eV": null, "reflectance_percent": {"450 nm": 35, "550 nm": 28, "633 nm": 35, "650 nm": 40}, "permittivity_at_633_nm": {"ε1": 0.31, "ε2": 7.0}, "dip_in_reflectance": {"wavelength_nm": 550, "reflectance_percent": 28}, "interband_ε2": {"0.5 eV": 111, "0.75 eV": 50, "1 eV": 34, "1.25 eV": 19, "1.5 eV": 14, "2 eV": 7.1, "3 eV": 11, "5 eV": 10}, "colour_CIELAB": {"L*": 63, "a*": 7, "b*": -5, "C*": 9}, "sunlight_absorbed_by_an_opaque_piece_percent": 46, "daylight_through_a_10_nm_film_percent": 50, "absorption_of_a_small_sphere_in_water_um2_per_um3": {"400 to 700 nm": 16, "700 to 1350 nm": 8.0}, "mean_interband_ε2_from_800_to_2500_nm": 39}, "structure": {"cell": {"a": 8.768}, "sites": [["Ir", "12e", 0.3423, 0, 0], ["Ga", "12d", 0.25, 0, 0.5], ["Ga", "16f", 0.1552, 0.1552, 0.1552]], "relaxed_in": "r²SCAN", "starting_structure": "a calculated one from the Alexandria database"}, "ground_state": {"method": "r²SCAN", "program": "dft", "energy_above_hull_meV_per_atom": 88, "magnetic_order": "none"}, "notes_on_the_results": {"notes": ["The mean ε₁ first rises through zero at 1.95 eV, but with an ε₂ of 7.0 that is too damped to count as a plasmon. The lowest zero that is sharp, or has little loss, is the plasmon at 16.92 eV.", "Up to 8 eV, the mean ε₂ of the transitions between bands has a local peak of 16 at 3.7 eV. It is already over 1 at 0.3 eV, the lowest energy that is looked at, so no onset is given. A clear window, in which it stays under 1 just above the plasmon, is looked for only where the plasmon lies under 5 eV.", "Between 0.5 and 5 eV, a small sphere of it in water absorbs with its most prominent peak at 1.88 eV, where its cross-section for each volume is 27 μm² per μm³ and ε is −1.8 + 7.1i. By 5 eV that cross-section has risen further, to 50. The sphere's plasmon needs ε₁ near −3.5 and a small ε₂."]}, "run_times": {"this_property": ["r²SCAN single point with independent-particle optics (20 atoms, 6×6×6 k-mesh, 273 bands, k·p interpolation between the k-points): 3.0 min on 4 vCPUs (Intel Xeon)."]}}